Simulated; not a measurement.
{"formula": "Ti3SnO7", "space_group": "P2_1/m", "property": "point defect", "of": {"defect": "O vacancy", "site": ["O", "2e", 0.3422, 0.25, 0.4505]}, "method": {"name": "DD-RSH-CAM supercell at one k-point, with the atoms held where r²SCAN left them after a search in PBEsol, and corrected for its size", "program": "Our DFT code for the hybrid's energies, with VASP 6.6.1 for the search and the defect's orbitals, our DFT code for the band gap and the permittivities, and pydefect 0.10.1 for the correction", "known_error": "Seven anion vacancies' levels were 0.2 eV from measured ones on average. Those checks against measurement, and any on this hybrid's levels in the notes, took its energies from VASP, and weren't repeated with our DFT code's, which are used here."}, "notes": ["The remaining notes are on the crystal's structure and ground state.", "The gap in r²SCAN is typically 20 to 30% too narrow, by our tests."], "caution": "Some of these results are doubtful; see the notes after them.", "structure": {"cell": {"a": 6.561, "b": 3.779, "c": 10.748, "beta": 97.94}, "sites": [["Ti", "2e", 0.0485, 0.25, 0.3951], ["Ti", "2e", 0.1942, 0.25, 0.0649], ["Ti", "2e", 0.7497, 0.25, 0.156], ["Sn", "2e", 0.5007, 0.25, 0.6385], ["O", "2e", 0.0688, 0.25, 0.2169], ["O", "2e", 0.2397, 0.25, 0.8818], ["O", "2e", 0.3422, 0.25, 0.4505], ["O", "2e", 0.458, 0.25, 0.1235], ["O", "2e", 0.7484, 0.25, 0.3271], ["O", "2e", 0.8567, 0.25, 0.9806], ["O", "2e", 0.9684, 0.25, 0.5727]], "relaxed_in": "r²SCAN", "starting_structure": "a guess, made by putting other elements into another crystal's structure, and relaxing or resizing it with learned potentials"}, "values": {"host_band_gap_eV": 3.11, "stable_charges": [2, 0], "further_charges_may_be_stable": true, "transition_levels": [{"charges": "+2/0", "above_valence_band_eV": 2.33, "below_conduction_band_eV": 0.77}]}, "ground_state": {"method": "r²SCAN", "program": "our DFT code", "energy_above_hull_meV_per_atom": 36, "magnetic_order": "none"}, "notes_on_the_results": {"notes": ["By its imaginary polar vibration the perfect crystal would distort at 0 K, and these numbers are for the undistorted form.", "Charges from +2 to 0 were calculated, in a supercell of 88 atoms whose images lie 10.0 Å apart. There, at one mean-value k-point, away from Γ, VASP relaxed nine defect structures with PBEsol, and then, with r²SCAN, the best at each charge that the defect held. A relaxation stops, often at its first step in the second functional, once it is predicted to gain under 4 meV more in the first or 8 meV in the second, and that gain is counted. One that runs out of steps may have up to 50 meV left. The size correction (after Kumagai and Oba) uses a static permittivity taken as 35 to over 200 by axis. In our DFT code's perturbation theory with r²SCAN a polar vibration is imaginary, at 79i cm⁻¹, so the crystal has no static permittivity of its own, and that vibration is taken as real and very soft. Of three sites it is on the one that is lowest at a charge of +2, by 0.80 and 2.05 eV in PBEsol. Its other charges were started only there, and on another site its levels may differ. Of the seven sites that O has, only three were calculated.", "VASP then ran DD-RSH-CAM on four of the defect's structures and on the perfect cell, with the atoms held. Those are the states that were stable in r²SCAN or might become so, and the hybrid hasn't tested any other charge. The valence-band top is the perfect cell's highest level, moved by r²SCAN's step from its k-point to the true top, and the gap of 3.1 eV is DD-RSH-CAM's by our DFT code. These values leave out spin–orbit coupling, which hardly changes the ground state's gap. DD-RSH-CAM's share of exact exchange falls from 100% at short range to 16% at long range, which is the inverse of the crystal's electronic permittivity, and is half way between at 0.3 Å. Where a band edge is made of d levels whose shell isn't full, DD-RSH-CAM's gap can be far too wide: by 1 to 3 eV in the monoxides from MnO to NiO (Liu et al., 2020, J. Phys.: Condens. Matter 32, 015502). In our tests it is 0.7 eV too wide in TiO₂, whose shell is empty, and in LiCoO₂, whose cobalt has no moment, it is 6.5 eV where HSE06 gives 4.2. Our DFT code then ran each of VASP's DD-RSH-CAM supercells again, with its own PAW files, starting from VASP's spins, and sought no other spin. The hybrid's energies and forces, the potentials for its size corrections and the perfect cell's levels are all our DFT code's. VASP's runs give only the shapes and heights of the defect's orbitals, which decide whether a state counts, and the atoms' shares of the spin.", "As the Fermi level rises through the gap, the defect's charge goes from +2 to 0. (+2/0) lies 2.33 eV above the valence-band top and 0.77 eV below the conduction-band bottom. It takes more than one electron at once (negative U), and there the charge +1 lies 0.10 eV higher. No negative state was found to be stable in the gap.", "Counting from the valence-band top, the study from r²SCAN's energies, in HSE06's gap of 2.5 eV, has (+2/0) at 1.96 eV. That puts (+2/0) 0.56 eV below HSE06's conduction-band bottom.", "At a charge of +2, its nearest Ti (at first 1.94 Å away) moves about 0.3 Å outwards, and its nearest Sn (at first 2.14 Å away) moves about 0.45 Å outwards. At a charge of 0, its nearest Ti (at first 1.94 Å away) moves about 0.1 Å outwards, and its nearest Sn (at first 2.14 Å away) moves about 0.25 Å inwards.", "At a charge of +1, DD-RSH-CAM leaves a force of 1.8 eV/Å, net of any in the perfect cell, on an atom of a localised state that misses being stable by 0.10 eV, so that state might gain up to some tenths of an eV by relaxing.", "No run was made at a negative charge, since the search stops where PBEsol shows no level of the defect's own for more electrons, so such a state isn't ruled out."]}, "run_times": {"this_property": ["Our DFT code, r²SCAN DFPT permittivity and Born charges with their ground state (22 atoms, 60 k-points, further k-points of its own for the field's response): 17 s on 16 vCPUs (AMD EPYC).", "Our DFT code, RPA@r²SCAN dielectric matrix at one q-point with its ground state (22 atoms, 2 k-points, 1,101 empty bands, 150 eV screening cutoff): 24 s on 16 vCPUs (AMD EPYC).", "Our DFT code, DD-RSH-CAM single point (22 atoms, 36 k-points): 1.8 min on 16 vCPUs (Intel Xeon).", "Our DFT code, DD-RSH-CAM's screened stand-in single point with band energies (22 atoms, 36 k-points, bands at 6 k-points): 2.9 min on 16 vCPUs (AMD EPYC).", "Our DFT code, r²SCAN single point (22 atoms, 36 k-points): 12 s on 4 vCPUs (AMD EPYC).", "Our DFT code, HSE06 single point with band energies (22 atoms, 36 k-points, bands at 6 k-points): 2.9 min on 16 vCPUs (AMD EPYC).", "Our DFT code, r²SCAN single point with band energies (22 atoms, 80 k-points, bands at 4 k-points): 16 s on 4 vCPUs (AMD EPYC).", "Our DFT code, r²SCAN DFPT Γ-point phonons, permittivity and Born charges with their ground state (22 atoms, 60 k-points, further k-points of its own for the field's response): 73 s on 16 vCPUs (AMD EPYC).", "pydefect, finite-size charge corrections, 17 runs: 2 to 8 s each on 4 vCPUs (AMD EPYC), summing to 61 s.", "Our DFT code, DD-RSH-CAM single point of a supercell, 5 runs (1 k-point): from 3.9 min (87 atoms) to 45 min (87 atoms, spin-polarised) on 4 vCPUs (Intel Xeon), summing to 1.9 h.", "Its runs, timed or not, include those on the perfect crystal, and the semilocal search for the defect's structures."]}}